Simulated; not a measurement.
{"formula": "BaB2Se6", "space_group": "Cmce", "property": "point defect", "of": {"defect": "S on Se's site", "site": ["Se", "8f", 0, 0.0993, 0.3634]}, "method": {"name": "r²SCAN supercell at one k-point, searched from several starting structures in PBEsol, corrected for its size, and set against HSE06's band edges", "program": "VASP 6.6.1, with our DFT code for the band edges and the permittivity, and pydefect 0.10.1 for the correction"}, "notes": ["An electron that might trap itself beside it wasn't sought. Only the nearest neighbours are listed, so longer bonds may be left out. HSE06 often makes so wide a gap too narrow, by a few tenths of an eV or, in the widest, by over 2 eV, so levels may lie further from one edge or both than is given, and one just inside the true gap may be missed. The edges' error also passes into the formation energies of charged states, and of those with a shallow or localised carrier.", "The remaining notes are on the crystal's structure and ground state.", "The gap in r²SCAN is typically 20 to 30% too narrow, by our tests."], "caution": "Some of these results are doubtful; see the notes after them.", "values": {"host_band_gap_eV": 2.71, "stable_charges": [0], "further_charges_may_be_stable": true, "transition_levels": [], "formation_energy_with_fermi_level_at_valence_band_top_eV": {"0": 0.11}, "formation_energy_with_fermi_level_in_mid_gap_eV": 0.11, "growth_for_these_energies": {"favours_the_defect": "most", "chemical_potentials_from_elements_at_0_K_eV": {"S": -0.6, "Se": -0.11}, "in_equilibrium_with": ["solid BaB₂Se₄ (structure by analogy)", "solid BaB₂S₄ from the Materials Project"]}}, "structure": {"cell": {"a": 11.398, "b": 7.715, "c": 10.515}, "sites": [["Ba", "4a", 0, 0, 0], ["B", "8d", 0.3867, 0, 0], ["Se", "8f", 0, 0.0993, 0.3634], ["Se", "16g", 0.208, 0.1853, 0.5921]], "relaxed_in": "r²SCAN", "starting_structure": "a measured one from the Crystallography Open Database"}, "ground_state": {"method": "r²SCAN", "program": "our DFT code", "energy_above_hull_meV_per_atom": 4, "magnetic_order": "none"}, "notes_on_the_results": {"notes": ["Charges from +2 to −2 were calculated, in a supercell of 54 atoms whose images lie 10.5 Å apart. There, at one mean-value k-point, away from Γ, VASP relaxed 16 defect structures with PBEsol, and then, with r²SCAN, the best at each charge that the defect held. A relaxation stops, often at its first step in the second functional, once it is predicted to gain under 4 meV more in the first or 8 meV in the second, and that gain is counted. One that runs out of steps may have up to 50 meV left. The size correction (after Kumagai and Oba) uses a static permittivity taken as 10.9 to 18.0 by axis. In our DFT code's perturbation theory with r²SCAN a polar vibration is too near zero in frequency to fix the permittivity, and that vibration is taken as real and very soft. Of two sites it is on the one that is lowest at a charge of 0, by 0.20 eV in PBEsol. Its other charges were started only there, and on another site its levels may differ.", "Aligned by the mean electrostatic potential, HSE06's valence-band top lies 0.33 eV below r²SCAN's, and its conduction-band bottom 0.34 eV above r²SCAN's, whose gap is 2.03 eV with the supercell's settings. Unless it is said below, a deep level stays put while those edges move, so its depth changes by that edge's shift.", "At a charge of 0, it has 2 B at 1.91 Å, where Se had 2 B at 2.08 Å. At a charge of −2, it has 2 B at 1.91 Å, where Se had 2 B at 2.08 Å. At a charge of +1 the defect has the localised hole. It is shared by two Se that were already bonded, and hold 24% of its orbital each. Their bond shortens from 2.38 to 2.34 Å. The first Se's bond to B, of 2.05 Å, lengthens by 0.02 Å, and its 2 bonds to Ba, of 3.50 to 3.79 Å, lengthen by between 0.06 and 0.38 Å.", "These energies put the crystal 4 meV per atom above its competing phases of other formulas, which is within the functional's error, so it is taken as level with them, which narrows the chemical potentials' range or fixes them.", "The following capture's numbers are only for information, and aren't settled, since the energy of one of its two charges isn't. At a charge of −2 the defect can capture a hole from the valence-band top, which frees 1.87 eV. The atoms then move, by 18.5 amu^½ Å in mass-weighted distance, and give 0.62 eV to phonons, so the emission peaks at 1.25 eV. Of that relaxation, 0.15 eV is the correction for the cell's size, mostly for the ions' polarisation beyond it. The motion and its forces are only those within the cell. By the forces that set off that motion, the phonons' mean energy is 26 meV, and so the Huang–Rhys factor is 24. That makes the band 0.30 eV wide at half its height in the cold, and 0.44 eV at 300 K. The two states' parabolas cross 0.63 eV up, which is the classical barrier to capture without light. Any error in HSE06's gap passes into these energies. This capture is at the level (−1/−2), 1.87 eV above the valence-band top and 0.84 eV below the conduction-band bottom. That isn't among the levels above, since the state at a charge of −1 misses being stable by 0.11 eV where it comes nearest. In that state, with one unpaired electron and 89% of the atoms' spin on four Se, it has 2 B at 1.91 Å, where Se had 2 B at 2.08 Å, and lies 0.3 Å off the site.", "At a charge of +1 no opposite charge draws the hole, and the perfect crystal may trap one about as deeply, as it did in about half of our other such cases. So that charge's energy and levels aren't settled. At a charge of −2, but for the move of the conduction-band bottom to HSE06's, electrons are bound hardly more deeply than in the perfect crystal, if at all, and may lie on the host. So that charge isn't counted. Whether a charge more positive than 0 is stable isn't known, since that turns on an energy that this method can't give. Whether a charge more negative than 0 is stable isn't known, since that turns on an energy that this method can't give.", "These numbers aren't settled, and are only for information. With the Fermi level at the valence-band top, the formation energy came out at 0.07 eV at a charge of +1, 2.19 eV at −1 and 4.06 eV at −2. A localised carrier's energy is from an orbital of the distorted cell without it, and moves with its band edge from r²SCAN to HSE06. Counted from the valence-band top, the runs put the level (+1/0) at 0.04 eV and the level (0/−2) at 1.98 eV."], "on_the_method": {"known_error": "This sort of defect wasn't checked systematically, but donors' levels deeper than 0.1 eV were 0.4 eV from measured ones on average, and anion vacancies' 0.6 eV; formation energies were 0.5 eV off for Schottky and Frenkel pairs, nearly all in halides, and a like calculation of neutral oxygen vacancies was 0.8 eV off."}}, "run_times": {"this_property": ["Our DFT code, r²SCAN single point, 2 runs (18 atoms): 11 s (24 k-points) and 25 s (96 k-points) on 4 vCPUs (AMD EPYC).", "Our DFT code, HSE06 single point with band energies (18 atoms, 24 k-points, bands at 3 k-points): 4.5 min on 16 vCPUs (AMD EPYC).", "Our DFT code, r²SCAN single point with band energies (18 atoms, 63 k-points, bands at 4 k-points): 19 s on 4 vCPUs (AMD EPYC).", "Our DFT code, r²SCAN DFPT Γ-point phonons, permittivity and Born charges with their ground state (18 atoms, 32 k-points, further k-points of its own for the field's response): 1.8 min on 16 vCPUs (AMD EPYC).", "Our DFT code, r²SCAN DFPT Γ-point phonons with their ground state (18 atoms, 144 k-points): 2.5 min on 16 vCPUs (AMD EPYC).", "pydefect, finite-size charge corrections, 33 runs: 2 to 4 s each on 4 vCPUs (Intel Xeon), summing to 87 s.", "Its runs, timed or not, include those on the perfect crystal, and any on an element, but not those behind its hull of competing phases."]}}